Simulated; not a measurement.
{"formula": "Rh3Pd2Pt3", "space_group": "C2/m", "property": "magnetocrystalline anisotropy and orbital moments", "method": {"name": "r²SCAN with spin–orbit coupling, in the projected form, by second variation, summed by tetrahedra, without the spins' canting", "program": "dft", "known_error": "On 20 ferromagnetic metals in our tests, given their measured structures and orders, it had the measured easy direction for 16 and the anisotropy constant within a factor of two for 10, but another order can reverse its sign. r²SCAN has no unique form for spins that can tilt. On 60 random magnets with small cells, in the DFT code but with smearing, older PAW data and coarser k-meshes, the spin–orbit part in its multicollinear form, which we trust less, differed from the projected form's by a median of 21%, and had the other sign for 6."}, "notes": ["The anisotropy field is 2K/M, the magnetic hardness is √(K/μ₀M²), and the bound on the energy product is for a coercivity as large as that field.", "With so heavy an element, second variation can be a third off a self-consistent result.", "The anisotropy is for 0 K, and includes the dipolar energy. We haven't tested the orbital moments against measurements.", "An element's sites are numbered as they come in the structure.", "The remaining notes are on the crystal's structure and ground state.", "The magnetic orders were compared without spin–orbit coupling, which is strong on Rh, and can change which is lowest.", "r²SCAN can give a metal moments that are too large, or that the real one lacks, and can choose the wrong order."], "structure": {"cell": {"a": 5.502, "b": 10.997, "c": 4.761, "beta": 125.39}, "sites": [["Rh", "2a", 0, 0, 0], ["Rh", "4h", 0, 0.3784, 0.5], ["Pd", "4g", 0, 0.2491, 0], ["Pt", "2b", 0, 0.5, 0], ["Pt", "4h", 0, 0.1252, 0.5]], "relaxed_in": "r²SCAN", "starting_structure": "a calculated one from the Alexandria database"}, "values": {"anisotropy_constant_MJ_per_m3": 6.74, "anisotropy_energy_meV_per_magnetic_atom": 1.6, "easy_axis": "[1 0 −0.38]", "hard_axis": "[0.66 0 1]", "direction_is_clear_of_the_k_point_error": true, "anisotropy_field_T": 41, "magnetic_hardness_parameter": 6.99, "bound_on_the_energy_product_kJ_per_m3": 35, "spin_magnetisation_T": 0.42, "orbital_moments_μB": {"spins along [1 0 −0.38]": {"Rh1": 0.07, "Rh2": 0.068, "Pd": 0.004, "Pt1": 0.072, "Pt2": 0.074}, "spins along b": {"Rh1": 0.043, "Rh2": 0.055, "Pd": 0.023, "Pt1": 0.078, "Pt2": 0.075}}}, "ground_state": {"method": "r²SCAN", "program": "dft", "energy_above_hull_meV_per_atom": 41, "magnetic_order": "ferromagnetic"}, "notes_on_the_results": {"notes": ["Spin–orbit coupling is added to the collinear state by second variation. In r²SCAN the spin moments within atomic spheres are Rh1 1.00, Rh2 0.76, Pd 0.36, Pt1 0.42, Pt2 0.34 μB. The magnetic atoms are taken to be those of Rh1 and Rh2.", "The easiest direction is [1 0 −0.38]. Spins along b cost 1.65 meV per magnetic atom more, and along [0.66 0 1], the hardest, 1.83. The barrier between the first two is K = 6.74 MJ/m³, to within about 0.28 from the k-points and how they are summed.", "In meV per magnetic atom, the energy along b less that along [1 0 −0.38] is made of +1.51 from spin–orbit coupling in second variation with smearing, +0.14 from removing the smearing and +0.00 from the dipolar fields between the atoms (without a sample's shape). Half the change in each element's spin–orbit energy is Rh −0.79, Pd −0.03, Pt +2.29. That splits what two elements cause together equally between them, and would add up to the first part if second order were exact.", "Orbital moments are means over a site's atoms, projected on orthogonalised (Löwdin) atomic orbitals, in second variation, and positive where parallel to the atom's spin.", "The dipolar part is summed over the spin density of the run without spin–orbit coupling. It leaves out each atom's field on itself, taking an atom to be all the points that lie nearest to it.", "In its projected form, r²SCAN sees the spin density only along the direction that is being tested, so a tilt of the spins away from that direction has no exchange field. Symmetry lets the spins cant when they lie along some of these directions. The projected form leaves out the energy of that canting, which can exceed the whole anisotropy, and reverse its sign.", "The finest k-mesh has 8,640 points. The directions' energies are summed on it by tetrahedra, which have no smearing but converge more slowly with the k-mesh. The density, the spin and orbital moments and the elements' shares have a Gaussian smearing of 0.1 eV. The PAW data and the cutoff, of 627 eV, are the defaults of the DFT code.", "The remaining notes are on the crystal's structure and ground state.", "Spin–orbit coupling takes the ground state's largest spin moment from 0.85 to 0.37 μB."]}, "run_times": {"this_property": ["r²SCAN single point (8 atoms, 320 k-points, spin-polarised): 33 s on 8 vCPUs (Intel Xeon).", "NumPy and SciPy, dipolar sum over the spin density: 3 s on 8 vCPUs (Intel Xeon).", "r²SCAN single point with force-theorem magnetic anisotropy, continued from the converged state, 3 runs (8 atoms, 320 k-points, spin-polarised): from 69 s to 11 min (8,640-point k-mesh for the non-self-consistent bands) on 8 vCPUs (Intel Xeon), summing to 16 min.", "Together these used 2.2 vCPU-hours."]}}